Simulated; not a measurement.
{"material": "amorphous SiO₂/largely crystalline HfO₂ with an oxide layer of 75% Be and 25% Y", "family": "dipole layers between amorphous silica and largely crystalline hafnia", "design": {"dopant": "Be", "codopant": "Y", "share": 25}, "added_cations_1e14_per_cm2": {"Be": 5.44, "Y": 1.81}, "method": "Learned potentials made this structure. NEP89 quenched the two films, and PET-MAD relaxed them, and then, with every mass set to 25 u, melted the middle of the stack at 5000 K, held it at 3200 K for 4.5 ps, cooled it to 1400 K in 9 ps and then to 100 K, and relaxed it. r²SCAN at 500 eV (PAW, Γ point, dipole correction) then relaxed it for up to 12 steps, towards 0.12 eV/Å. Atoms tagged 0 stayed where the potentials put them, and those tagged 2 moved as one body. The undoped stacks' and crystalline oxides' values were calculated beforehand in the DFT code, with the same PAW files. A threshold shift is the vacuum step of a blank, which is the same stack with a layer of HfO₂, less this stack's.", "check_against_measurements": "This method missed its check: for six elements, differences between mean shifts were 0.32 V off, where 0.25 was allowed and predicting no change gives 0.44. That supports a large change's direction, and not its size. The other quantities are unchecked. No measured shift was compared for Be. Measured with Y alone, in other stacks: −0.14 V for 0.1 nm of its oxide, and −0.22 V for 0.7 nm (Zheng et al., IEEE Transactions on Electron Devices, 2022).", "limits": "There is no silicon channel, gate metal or fixed charge, and the layer was put at the interface by hand. The potentials have no explicit long-range electrostatics. PET-MAD's energies favour large dipoles more than r²SCAN's do, so it probably exaggerates differences between layers. The slab's free faces can set its gap. The melt's height is fixed by an assumed volume for each oxide, which the added thickness mostly repeats.", "note": "This is one small glass. Its step scatters from glass to glass by 0.6 to 1.2 V, depending on the layer, so only the mean of many is a prediction. A state's shares are as the DFT code divides it among the atoms, and another division would give other shares.", "zero_of_the_shifts": "The blank only adds HfO₂ to HfO₂, which should shift nothing, yet its vacuum step lies 0.26 ± 0.05 V from that of the stack with no layer, for an unknown cause. So the zero of these shifts is unsure by about that much, and those from the blank were mostly more negative than the measured ones. This layer's mean shift is negative from the blank and positive from the stack with no layer, so the calculation doesn't show which way it moves a threshold.", "threshold_shift_of_all_cells_V": {"mean": -0.084, "standard_error": 0.073, "cells": 128, "mean_from_the_stack_with_no_layer": 0.18}, "r2SCAN": {"vacuum_step_hafnia_less_silica_eV": -1.7, "slab_gap_eV": 4.103, "highest_filled_state_shares": {"Si": 0.02, "O": 0.95, "Hf": 0.01, "Be": 0.02, "Y": 0.0}, "lowest_empty_state_shares": {"Si": 0.0, "O": 0.39, "Hf": 0.61, "Be": 0.0, "Y": 0.0}, "threshold_shift_V": 0.006, "largest_force_left_eV_per_angstrom": 0.086, "dopants": {"Be": {"effective_coordination_number": 2.99, "oxygen_bond_angstrom": 1.57, "share_of_its_oxygens_on_Si": 0.75, "share_of_its_oxygens_on_Hf": 0.31}, "Y": {"effective_coordination_number": 5.04, "oxygen_bond_angstrom": 2.276, "share_of_its_oxygens_on_Si": 0.75, "share_of_its_oxygens_on_Hf": 0.33}}, "Si_O_Si_bridges": 36, "oxygens_on_one_Si": 24, "O_O_bonds": 0}, "structure_from_the_learned_potentials": {"cell_angstrom": [10.5, 10.5, 28.0], "elements": "Si O O O O O Si O O O O O Si Si O Si O O O Si O O O Si O Si Si Si O O Si Si O Si Si Si O O O Si Si O Si O O Si O O O O O Si O Si O O O O Si O Si O Si O O O O O O O O O O O O O O O Hf Hf O O O O O Hf Hf Hf Hf O O O O O O O Hf O Hf Hf O Hf O Hf Hf O O O O O Hf O O O O O O Hf O O O Hf O O Hf Hf O Hf O O Hf O Hf Hf O Hf O O O O O O Hf Hf O Be Be O O O Be Y Y Be O Be Be O O O O", "tags": "11011111001111111000010010000111011000100000100000101010101000101110011111122212122121211121221121222221222111211212211212111112221221221112221111111111111111111", "positions_angstrom": [[0.236, 1.37, 11.624], [2.714, 4.681, 13.044], [5.498, 1.942, 7.808], [5.45, 8.511, 11.83], [10.396, 10.296, 11.765], [3.364, 7.691, 10.294], [2.408, 6.639, 9.498], [10.483, 1.621, 16.192], [8.62, 5.064, 6.708], [3.021, 6.167, 8.014], [1.828, 1.696, 11.652], [7.713, 10.491, 14.628], [3.846, 8.558, 11.579], [6.171, 0.197, 14.048], [1.986, 2.098, 14.439], [5.634, 5.576, 16.328], [6.584, 1.029, 12.597], [2.45, 4.68, 5.805], [6.457, 4.384, 8.037], [3.416, 8.642, 6.269], [3.221, 0.674, 7.448], [7.983, 5.468, 9.419], [1.993, 8.897, 7.065], [6.089, 3.212, 6.986], [6.072, 4.707, 17.678], [8.752, 9.887, 7.33], [2.376, 6.126, 6.499], [6.188, 8.374, 7.82], [5.011, 3.895, 5.982], [3.812, 1.542, 9.869], [9.603, 3.013, 16.001], [3.308, 1.204, 11.352], [9.232, 0.253, 6.031], [5.973, 2.521, 12.118], [1.62, 5.247, 12.049], [0.744, 7.982, 7.592], [3.233, 3.182, 7.801], [9.786, 8.64, 7.503], [1.032, 7.476, 9.122], [7.53, 5.58, 7.824], [8.826, 3.444, 6.609], [0.48, 1.343, 7.648], [0.002, 1.269, 6.088], [3.533, 9.895, 5.239], [2.086, 5.366, 10.449], [3.462, 3.5, 6.201], [7.404, 2.807, 6.138], [4.726, 8.61, 7.202], [8.807, 0.345, 8.649], [3.287, 2.171, 5.294], [5.539, 6.417, 13.495], [3.953, 1.818, 8.35], [9.873, 2.044, 12.793], [2.821, 0.724, 5.842], [8.045, 2.765, 16.4], [9.991, 2.781, 5.682], [4.338, 2.173, 12.188], [9.069, 2.975, 8.151], [6.588, 5.244, 13.64], [6.768, 6.92, 7.402], [9.789, 1.638, 8.708], [0.836, 6.633, 6.661], [1.318, 1.008, 15.373], [7.237, 9.408, 7.156], [3.396, 10.114, 11.504], [10.282, 1.939, 10.174], [1.21, 6.808, 12.443], [3.229, 7.18, 5.588], [1.272, 0.677, 5.328], [6.595, 3.165, 10.778], [5.948, 3.709, 13.272], [6.307, 8.529, 9.404], [2.307, 3.868, 17.682], [8.579, 5.423, 19.064], [8.876, 2.055, 19.157], [10.085, 5.427, 22.712], [2.028, 5.433, 22.751], [7.596, 3.685, 20.943], [0.128, 8.358, 15.612], [0.88, 0.178, 22.332], [8.693, 8.307, 16.467], [10.122, 3.677, 20.755], [2.029, 8.926, 22.751], [5.765, 7.153, 16.766], [4.829, 5.439, 22.693], [9.623, 0.175, 18.495], [3.46, 8.932, 21.217], [0.735, 3.583, 18.854], [2.11, 5.941, 16.969], [3.56, 9.176, 19.162], [4.831, 1.938, 22.695], [6.208, 8.777, 18.577], [10.122, 7.179, 20.755], [4.871, 7.184, 20.735], [0.648, 9.615, 17.609], [1.7, 7.135, 15.063], [8.713, 5.435, 21.239], [5.114, 0.005, 17.014], [8.712, 1.935, 21.239], [0.88, 7.18, 22.334], [7.598, 7.187, 20.944], [6.121, 0.187, 22.327], [4.83, 8.936, 22.691], [2.352, 0.143, 18.3], [0.881, 3.678, 22.334], [2.342, 0.179, 20.933], [4.87, 3.682, 20.738], [3.459, 7.99, 13.06], [9.116, 8.833, 19.193], [3.885, 5.51, 19.023], [6.122, 3.686, 22.326], [6.748, 5.106, 15.269], [2.596, 0.592, 16.389], [7.27, 5.437, 22.756], [0.932, 1.484, 18.822], [2.344, 3.682, 20.936], [10.085, 8.935, 22.711], [8.953, 9.818, 13.021], [7.709, 0.102, 17.718], [2.031, 1.928, 22.751], [5.772, 9.103, 14.404], [6.122, 7.186, 22.324], [6.202, 2.35, 18.708], [0.942, 5.656, 18.924], [4.61, 7.444, 18.584], [7.771, 3.534, 18.188], [0.193, 6.75, 16.895], [3.461, 1.931, 21.219], [7.272, 1.938, 22.761], [7.594, 0.188, 20.945], [4.354, 3.51, 18.217], [7.27, 8.938, 22.757], [3.46, 5.434, 21.219], [5.86, 0.342, 18.784], [2.341, 7.182, 20.932], [8.712, 8.937, 21.238], [4.384, 2.613, 16.482], [3.651, 1.685, 19.056], [0.13, 4.566, 12.153], [4.869, 0.185, 20.738], [10.09, 1.929, 22.708], [10.12, 0.175, 20.752], [9.814, 6.926, 18.65], [6.891, 9.045, 16.532], [4.985, 1.111, 14.624], [10.12, 3.508, 13.237], [4.41, 1.086, 16.103], [8.058, 8.63, 11.709], [4.059, 5.207, 16.042], [3.022, 7.521, 17.429], [2.195, 7.269, 13.604], [3.755, 3.294, 14.369], [9.434, 6.657, 12.102], [5.189, 7.911, 13.412], [9.935, 3.848, 14.708], [6.676, 8.564, 10.873], [7.151, 4.214, 9.823], [7.956, 5.423, 12.854], [0.672, 10.134, 14.772], [9.636, 8.148, 13.819], [9.948, 3.875, 17.394]]}, "structure_after_r2SCAN": {"cell_angstrom": [10.5, 10.5, 28.0], "elements": "Si O O O O O Si O O O O O Si Si O Si O O O Si O O O Si O Si Si Si O O Si Si O Si Si Si O O O Si Si O Si O O Si O O O O O Si O Si O O O O Si O Si O Si O O O O O O O O O O O O O O O Hf Hf O O O O O Hf Hf Hf Hf O O O O O O O Hf O Hf Hf O Hf O Hf Hf O O O O O Hf O O O O O O Hf O O O Hf O O Hf Hf O Hf O O Hf O Hf Hf O Hf O O O O O O Hf Hf O Be Be O O O Be Y Y Be O Be Be O O O O", "tags": "11011111001111111000010010000111011000100000100000101010101000101110011111122212122121211121221121222221222111211212211212111112221221221112221111111111111111111", "positions_angstrom": [[0.275, 1.422, 11.567], [2.698, 4.867, 13.027], [5.498, 1.942, 7.808], [5.442, 8.694, 11.764], [10.486, 10.338, 11.662], [3.376, 7.782, 10.23], [2.433, 6.686, 9.477], [10.432, 1.724, 16.012], [8.62, 5.064, 6.708], [3.021, 6.167, 8.014], [1.845, 1.829, 11.551], [7.725, 10.564, 14.544], [3.837, 8.65, 11.523], [6.19, 0.243, 13.922], [1.932, 2.229, 14.25], [5.667, 5.698, 16.145], [6.611, 1.09, 12.498], [2.45, 4.68, 5.805], [6.457, 4.384, 8.037], [3.416, 8.642, 6.269], [3.221, 0.674, 7.448], [8.01, 5.501, 9.401], [1.993, 8.897, 7.065], [6.089, 3.212, 6.986], [6.072, 4.826, 17.496], [8.752, 9.887, 7.33], [2.376, 6.126, 6.499], [6.188, 8.374, 7.82], [5.011, 3.895, 5.982], [3.885, 1.486, 9.858], [9.567, 3.129, 15.823], [3.311, 1.266, 11.332], [9.232, 0.253, 6.031], [5.994, 2.576, 12.047], [1.608, 5.308, 11.962], [0.744, 7.982, 7.592], [3.233, 3.182, 7.801], [9.786, 8.64, 7.503], [1.026, 7.481, 9.124], [7.53, 5.58, 7.824], [8.826, 3.444, 6.609], [0.48, 1.343, 7.648], [0.002, 1.269, 6.088], [3.533, 9.895, 5.239], [2.171, 5.39, 10.406], [3.462, 3.5, 6.201], [7.404, 2.807, 6.138], [4.726, 8.61, 7.202], [8.807, 0.345, 8.649], [3.287, 2.171, 5.294], [5.609, 6.496, 13.266], [3.953, 1.818, 8.35], [9.878, 2.058, 12.74], [2.821, 0.724, 5.842], [8.004, 2.899, 16.2], [9.991, 2.781, 5.682], [4.347, 2.262, 12.126], [9.069, 2.975, 8.151], [6.64, 5.318, 13.476], [6.768, 6.92, 7.402], [9.789, 1.638, 8.708], [0.836, 6.633, 6.661], [1.256, 1.124, 15.159], [7.237, 9.408, 7.156], [3.312, 10.183, 11.547], [10.268, 2.007, 10.153], [1.183, 6.876, 12.302], [3.229, 7.18, 5.588], [1.272, 0.677, 5.328], [6.616, 3.191, 10.706], [5.973, 3.78, 13.186], [6.334, 8.537, 9.394], [2.297, 3.969, 17.464], [8.54, 5.564, 18.842], [8.845, 2.164, 18.945], [10.046, 5.56, 22.484], [1.989, 5.566, 22.523], [7.557, 3.818, 20.715], [0.166, 8.425, 15.463], [0.841, 0.31, 22.104], [8.721, 8.341, 16.366], [10.084, 3.809, 20.527], [1.99, 9.059, 22.523], [5.788, 7.267, 16.589], [4.791, 5.572, 22.465], [9.616, 0.311, 18.273], [3.422, 9.064, 20.989], [0.738, 3.71, 18.658], [2.151, 6.058, 16.839], [3.524, 9.298, 18.952], [4.792, 2.071, 22.467], [6.208, 8.912, 18.407], [10.083, 7.312, 20.527], [4.832, 7.316, 20.506], [0.647, 9.717, 17.398], [1.709, 7.214, 14.908], [8.674, 5.567, 21.011], [5.053, 0.099, 16.856], [8.674, 2.067, 21.011], [0.842, 7.312, 22.106], [7.559, 7.319, 20.716], [6.082, 0.32, 22.099], [4.791, 9.069, 22.463], [2.348, 0.264, 18.066], [0.843, 3.811, 22.106], [2.303, 0.312, 20.705], [4.831, 3.815, 20.51], [3.489, 8.001, 12.973], [9.097, 8.978, 18.981], [3.819, 5.658, 18.761], [6.084, 3.818, 22.098], [6.814, 5.267, 15.106], [2.546, 0.683, 16.146], [7.231, 5.569, 22.528], [0.917, 1.597, 18.594], [2.306, 3.815, 20.708], [10.046, 9.068, 22.483], [9.057, 9.938, 12.97], [7.697, 0.231, 17.506], [1.993, 2.061, 22.523], [5.812, 9.15, 14.304], [6.084, 7.319, 22.095], [6.178, 2.479, 18.51], [0.915, 5.758, 18.746], [4.604, 7.599, 18.364], [7.759, 3.662, 17.996], [0.232, 6.835, 16.731], [3.423, 2.064, 20.991], [7.234, 2.071, 22.533], [7.555, 0.321, 20.717], [4.347, 3.629, 17.998], [7.231, 9.07, 22.529], [3.422, 5.566, 20.991], [5.853, 0.478, 18.583], [2.303, 7.314, 20.704], [8.673, 9.07, 21.01], [4.367, 2.685, 16.291], [3.624, 1.816, 18.84], [0.146, 4.592, 12.017], [4.83, 0.317, 20.51], [10.051, 2.061, 22.48], [10.082, 0.308, 20.524], [9.766, 7.075, 18.421], [6.932, 9.136, 16.367], [4.981, 1.143, 14.461], [10.115, 3.565, 13.1], [4.383, 1.154, 15.912], [8.081, 8.774, 11.666], [4.102, 5.304, 15.862], [3.05, 7.683, 17.177], [2.221, 7.256, 13.462], [3.746, 3.395, 14.233], [9.422, 6.768, 11.953], [5.217, 7.98, 13.296], [9.922, 3.971, 14.545], [6.7, 8.692, 10.849], [7.181, 4.248, 9.794], [8.001, 5.44, 12.667], [0.563, 10.26, 14.556], [9.644, 8.202, 13.709], [9.923, 3.974, 17.216]]}, "run_times": ["melt and quench of 2 cells with the learned potential PET-MAD, 64 runs (161 atoms): 2,073 to 7,025 s each on 4 vCPUs (AMD EPYC, Intel Xeon).", "r²SCAN relaxation, 128 runs (161 atoms): 112 to 794 s each on 16 vCPUs (AMD EPYC, Intel Xeon).", "HSE06 single point, 4 runs (161 atoms): 350 to 705 s each on 16 vCPUs (AMD EPYC, Intel Xeon)."]}